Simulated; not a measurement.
{"formula": "SrMgGaGe2", "space_group": "I-4m2", "property": "electric field gradients and quadrupole couplings", "method": {"name": "r²SCAN", "program": "dft", "known_error": "In our tests on 74 crystals, 83 quadrupole couplings of various elements lay typically 10% from the measured ones, and within 25% four times in five, though small ones can be far off."}, "notes": ["The gradients are for atoms at rest. Vzz is the tensor's principal value of largest size. A coupling is the size of eQVzz/h, for the isotope's tabulated quadrupole moment Q (Stone, IAEA, INDC(NDS)-0833, 2021)."], "caution": "Some of these results are doubtful; see the notes after them.", "values": {"sites": {"Sr": {"Vzz_1e21_V_per_m2": 3.01, "asymmetry": 0.0, "isotope": "87Sr", "quadrupole_coupling_size_MHz": 22.2, "highest_NQR_line_MHz": 3.71}, "Mg": {"Vzz_1e21_V_per_m2": -0.47, "asymmetry": 0.0, "isotope": "25Mg", "quadrupole_coupling_size_MHz": 2.28, "highest_NQR_line_MHz": 0.685}, "Ga": {"Vzz_1e21_V_per_m2": 1.83, "asymmetry": 0.0, "Vzz_axis": "along c", "isotope": "69Ga", "quadrupole_coupling_size_MHz": 7.55, "highest_NQR_line_MHz": 3.77}, "Ge": {"Vzz_1e21_V_per_m2": -14.3, "asymmetry": 0.41, "isotope": "73Ge", "quadrupole_coupling_size_MHz": 67.7, "highest_NQR_line_MHz": 11.1}}}, "structure": {"cell": {"a": 4.326, "c": 11.962}, "sites": [["Sr", "2a", 0, 0, 0], ["Mg", "2c", 0, 0.5, 0.25], ["Ga", "2d", 0, 0.5, 0.75], ["Ge", "4e", 0, 0, 0.3859]], "relaxed_in": "r²SCAN", "starting_structure": "a calculated one from the Alexandria database"}, "ground_state": {"method": "r²SCAN", "program": "dft", "energy_above_hull_meV_per_atom": 52, "magnetic_order": "none"}, "notes_on_the_results": {"notes": ["By Löwdin's projections, Ga's p orbital along the axis of Vzz holds 0.69 electrons, and the two across it 0.80 each on average. These counts move charge from anions to cations, so they compare only between sites with like neighbours, and to about 0.03 electron. In our tests an imbalance of under 0.2 electron followed the gradient poorly.", "At Sr, Mg and Ge, a coarser mesh of k-points may change the gradient by up to a quarter, or by 0.04 × 10²¹ V/m² where it is small."]}, "run_times": {"this_property": ["r²SCAN single point with electric field gradients (5 atoms, 4,000 k-points): 16 s on 16 vCPUs (AMD EPYC).", "r²SCAN single point with electric field gradients (5 atoms, 1,728 k-points): 24 s on 4 vCPUs (AMD EPYC).", "r²SCAN single point (5 atoms, 800 k-points): 20 s on 4 vCPUs (AMD EPYC).", "Together these used 7.2 vCPU-minutes."]}}